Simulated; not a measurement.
{"formula": "Y2ZnTiO6", "space_group": "R3", "property": "relaxed structure and formation energy", "method": {"name": "r²SCAN", "program": "dft", "known_error": "On oxides and halides in our tests, it missed measured formation enthalpies by 0.07 eV per atom and volumes by 1% on average. Its competing phases and elements may have used any of our builds. Put on one zero, their energies agreed within 0.13 meV per atom in nine of ten, but about one magnetic run in fifty ended in another state."}, "notes": ["A learned potential took the relaxation's first steps, and DFT finished it. No distortion of lower symmetry was looked for, except any that an order of spins or orbitals brings, so the crystal may be unstable against one.", "The hull is built from a list of measured and predicted phases of these elements, in the same method. Most of those were relaxed by a learned potential and then loosely by DFT, which in a few left the potential's cell as it was.", "In our tests the cohesive energies of 22 transition metals missed by 0.4 eV per atom on average, and a compound carries its elements' errors in proportion.", "A label such as Y1 counts that element's sites, in the structure's order.", "The formation energy is relative to hcp Y (ferromagnetic in r²SCAN, unlike the real metal; the moments lower that metal by about 40 meV per Y atom), hcp Zn, ω-Ti (lower in r²SCAN than its usual form) and O₂ molecules.", "Our list of phases has no other structure of this formula, so none was compared.", "In a wide-gap oxide of Ti, V, Nb, Ta, Mo or W, the gap in r²SCAN is typically 0 to 15% below the measured edge of absorption, by our tests."], "values": {"formation_energy_eV_per_atom": -3.254, "energy_above_hull_meV_per_atom": 67, "cohesive_energy_eV_per_atom": 6.4, "band_gap_eV": 3.82, "gap_is_direct": false, "least_direct_gap_eV": 3.94, "density_g_per_cm3": 5.38, "volume_Å3_per_atom": 11.95, "magnetic_order": "none", "dimensions_of_bonding": 3, "is_polar": true, "nearest_neighbours_Å": {"Ti–O": 1.89, "Zn–O": 2.01, "Y–O": 2.21}, "neighbours": {"Y1": "6 O (3 at 2.21 and 3 at 2.36 Å)", "Y2": "6 O (3 at 2.26 and 3 at 2.32 Å)", "Zn": "6 O (3 at 2.01 and 3 at 2.28 Å) [ZnO₆ octahedron, uneven bonds, angles 79 to 104°]", "Ti": "6 O (3 at 1.89 and 3 at 2.06 Å) [TiO₆ octahedron, angles 81 to 100°]", "O1": "1 Ti at 1.89 Å, 2 Y at 2.26 and 2.36 Å and 1 Zn at 2.28 Å", "O2": "1 Zn at 2.01 Å, 1 Ti at 2.06 Å and 2 Y at 2.21 and 2.32 Å"}, "shortest_distances_of_other_pairs_Å": {"Y–Ti": 3.08, "Y–Zn": 3.2, "Zn–Ti": 3.84, "Y–Y": 3.91}, "lowest_mixture_of_other_formulas": [{"formula": "Y2TiO5", "space_group": "Pnma", "share_of_atoms": 0.8, "formation_energy_eV_per_atom": -3.742, "structure_is_from": "the Materials Project"}, {"formula": "ZnO", "space_group": "P6_3mc", "share_of_atoms": 0.2, "formation_energy_eV_per_atom": -1.636, "structure_is_from": "the Materials Project"}], "energy_above_that_mixture_meV_per_atom": 67}, "structure": {"cell": {"a": 5.457, "c": 13.905}, "sites": [["Y", "3a", 0, 0, 0], ["Y", "3a", 0, 0, 0.5003], ["Zn", "3a", 0, 0, 0.2301], ["Ti", "3a", 0, 0, 0.7218], ["O", "9b", 0.0012, 0.3974, 0.4528], ["O", "9b", 0.0718, 0.7078, 0.2906]], "relaxed_in": "r²SCAN", "before_relaxation": {"source": "a calculated one from the Alexandria database", "space_group": "R3", "cell": {"a": 5.514, "c": 14.314}, "sites": [["Y", "3a", 0, 0, 0], ["Y", "3a", 0, 0, 0.4997], ["Zn", "3a", 0, 0, 0.2319], ["Ti", "3a", 0, 0, 0.7182], ["O", "9b", 0.0045, 0.3929, 0.446], ["O", "9b", 0.0672, 0.7007, 0.2852]]}}, "notes_on_the_results": {"notes": ["Through its 6 O, Y1 shares a face with 1 Zn, edges with 3 Ti, and corners with 6 Y (Y–O–Y 116 to 119°) and 3 Zn. Through its 6 O, Y2 shares a face with 1 Ti, edges with 3 Zn, and corners with 6 Y (Y–O–Y 116 to 119°) and 3 Ti. Through its 6 O, Zn shares a face with 1 Y, edges with 3 Y, and corners with 3 Y and 6 Ti. Through its 6 O, Ti shares a face with 1 Y, edges with 3 Y, and corners with 3 Y and 6 Zn.", "No moments survive from a start with parallel spins.", "The band gap is indirect, from the zone-boundary point k = (0.5, 0, 0.5) to the zone-boundary point k = (0, 0.5, 1). The least direct gap lies at a point near k = (0.33, −0.32, 0.86). Here k is in the reciprocal axes of the conventional cell."]}, "run_times": {"relaxation_and_ground_state": ["The learned potential PET-MAD, first guess at the structure, which DFT may not use (10 atoms): 16 s on 4 vCPUs (AMD EPYC).", "r²SCAN single point, 2 runs (10 atoms): 12 s (7×7×7 k-mesh) and 14 s (98 k-points, spin-polarised) on 4 vCPUs (AMD EPYC).", "r²SCAN relaxation (10 atoms, 98 k-points, 6 steps): 12 s on 4 vCPUs (AMD EPYC).", "r²SCAN single point with band energies, 3 runs (10 atoms, 98 k-points): from 9 s (bands at 38 k-points) to 14 s (bands at 76 k-points) on 4 vCPUs (AMD EPYC), summing to 35 s.", "Together these used 5.9 vCPU-minutes."]}}